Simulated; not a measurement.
{"title": "Sb₂(g) → Sb₂*, on AlAs(001)-c(4×4)β", "sort": "adsorption of a growth species", "process": "epitaxy on AlAs from the vapour, or its doping, pretreatment or contamination", "equation": "Sb₂(g) → Sb₂*", "surface": "AlAs(001)-c(4×4)β: blocks of three As dimers on a whole layer of As. It is clean. In the equation, * marks a group on the surface.", "molecules": ["diantimony"], "series": [{"series": "adsorption of a growth species, as the reaction changes (crystal: AlAs; face: (001)-c(4×4)β; cover: none)", "what_changes": "the reaction", "here": "Sb₂(g) → Sb₂*"}, {"series": "adsorption of a growth species, as the crystal changes (reaction: Sb₂(g) → Sb₂*; face: (001)-c(4×4)β; cover: none)", "what_changes": "the crystal", "here": "AlAs"}, {"series": "adsorption of a growth species, as the face changes (reaction: Sb₂(g) → Sb₂*; crystal: AlAs; cover: none)", "what_changes": "the face", "here": "(001)-c(4×4)β"}], "method": {"slab": "The slab has 8 atomic layers, and was built at the bulk's r²SCAN+rVV10 lattice constants. Its lowest two layers are held, as is the underside's ending of H on three dangling bonds in four. The top's reconstruction and cover were chosen, and weren't tested against others. For this record DFT relaxed all but the 28 held atoms of the slab's 74 (Al₂₄As₃₈H₁₂), in a periodic cell of 11.33 by 11.33 Å at 90° (1.28 nm²) that is 25 Å high. Any DFT that went into making the slab beforehand, as for its lattice constants, was done in our DFT code, another plane-wave PAW code.", "dft": "Plane-wave PAW DFT in VASP 6.6.1, with a cutoff of 500 eV, a 2×2 mesh of k-points shifted from Γ by 0.5 and 0.5 of a step, Gaussian smearing of 0.02 eV and a dipole correction. Each gas is one molecule in a box, at the same cutoff. The PAW datasets are VASP's Al, As_d, H_GW and Sb_GW, whose projectors are applied in real space on slabs. Structures were converged on r²SCAN+rVV10's own forces, to 0.03 eV/Å unless a doubt says otherwise, by our optimiser, in which a learned potential only chooses the next point. Each energy is then a single point from a fresh start, with its total moment held at a whole number. Where a closed shell on a slab had orbitals that polarise easily, or a narrow gap, a start with opposed moments was tried too, and a triplet if that won, if the gap was narrow or, in r²SCAN+rVV10, if one atom had filled and empty levels close together. A molecule with a small gap was tried at other total moments. Other methods began from r²SCAN+rVV10's moments, and on a slab kept an open shell's total. The lowest state is given, and that search can miss a lower one. The values in HSE06-D3(BJ), rev-vdW-DF2 and RPBE are such single points on r²SCAN+rVV10's structures, and not those methods' own minima or saddles. RPBE has no dispersion term, so can put a state that dispersion binds, as it does a large adsorbed molecule, far too high. Short launches in RPBE start each run, seed its spins, and print the charges of r²SCAN+rVV10's orbitals, which they then hold still. Their energies and forces, of which VASP can warn, aren't used.", "search": "Where a state's sites or forms were searched, that was done with the potential PET-MAD (PET-MAD-S 1.6, learned from r²SCAN without spin), with D3(BJ) added. DFT relaxed the lowest few, and its lowest is given, passing over any that were seen to have split or swapped atoms. A lower form may exist. Further starts, with the molecule across two opened dimers, were built by rule."}, "known_errors": ["This sort of step hasn't been checked against measurements. Where 17 of our saddles' energies from the gas were set against experiments, mostly for small molecules on silicon and metals, r²SCAN+rVV10 was off by 0.38 eV on average (70% of their mean size), and too low in 16. On the same structures the error was 0.30 eV (55%) in rev-vdW-DF2, 0.28 eV (51%) in RPBE. These checks, and any counts of repeated searches, are from calculations in our DFT code, another code. On our DFT code's structures for 81 cases, VASP's barriers and energies differed from that code's by a mean 0.016 eV in r²SCAN+rVV10 (1.4% of their mean size), by 0.009 eV or less in HSE06-D3(BJ) and RPBE (under 1%), and by 0.031 eV in rev-vdW-DF2 (3%). In the 38 quickest of 64 cases that were repeated whole, r²SCAN+rVV10's values differed by a median 0.013 eV (1%). But three of those searches ended with another path or site, and had values up to fourfold, or 1.5 eV, apart.", "In our DFT code, a finer k-mesh moved barriers and reaction energies by under 0.01 eV on average (under 1%), and by 0.17 eV at most.", "Energies are electronic ones, extrapolated to no smearing, with no zero-point, thermal or entropy terms and no spin–orbit coupling. They hold for this slab and coverage, and the slab's size wasn't varied for this case."], "doubts": ["Some of these results are doubtful; see the notes after them."], "values": [{"quantity": "adsorption energy", "definition": "The energy with the molecule in the lowest place that was found, less that of the surface and the molecule apart, so it's negative where it binds. No path from the gas was calculated.", "eV": {"r²SCAN+rVV10": -2.65, "HSE06-D3(BJ)": -3.15, "rev-vdW-DF2": -2.39, "RPBE": -1.48}, "agreement": "The slab's 3 methods with dispersion agree on the sign, and span 0.76 eV, or 29% of r²SCAN+rVV10's value. RPBE, without dispersion, has the same sign as r²SCAN+rVV10."}], "notes": ["HSE06-D3(BJ)'s exact exchange is on VASP's coarser grid (PRECFOCK = Fast). "], "states": {"about": "All of these are r²SCAN+rVV10's, unless a key names another method. An atom's number is its place in the cell, and a bonded neighbour is any atom within about 1.3 times the sum of the covalent radii, which at a saddle can be a mere contact. A slab's gap and edges are those of the whole thin slab at its k-points, surface states and underside included, so they aren't the material's own. Those points omit Γ, so they can overstate even the slab's gap, and serve only to compare states. Where a molecule has no bound empty level, its LUMO is a state of its box. The dipole is the whole cell's, and is positive where its positive end is on top. Bader's charges are left out where their basins were doubtful, and on a slab with covalent bonds between like atoms, where their signs can mislead. Hirshfeld's are on another scale, and are usually several times smaller. ", "each": [{"state": "the surface", "formula": "Al₂₄As₃₈H₁₂", "forms_relaxed_by_dft": 1, "gap_eV": {"r²SCAN+rVV10": 1.18, "HSE06-D3(BJ)": 1.64}, "band_edges_from_the_vacuum_eV": {"r²SCAN+rVV10": {"highest_filled": -5.33, "lowest_empty": -4.15}, "HSE06-D3(BJ)": {"highest_filled": -5.55, "lowest_empty": -3.92}}, "dipole_e_Å": -0.37}, {"state": "Sb₂ in the gas", "formula": "Sb₂", "bonded_neighbours_Å": {"Sb1": "Sb2 2.48", "Sb2": "Sb1 2.48"}, "hirshfeld_charges_e": {"Sb1": 0.0, "Sb2": 0.0}, "homo_lumo_gap_eV": {"r²SCAN+rVV10": 2.59, "HSE06-D3(BJ)": 2.99}}, {"state": "Sb₂ on the surface", "formula": "Al₂₄Sb₂As₃₈H₁₂", "forms_relaxed_by_dft": 7, "bonded_neighbours_Å": {"Sb75": "As1 2.69, As5 2.69, Sb76 2.92", "Sb76": "As6 2.69, As4 2.69, Sb75 2.92"}, "hirshfeld_charges_e": {"Sb75": 0.09, "Sb76": 0.08}, "gap_eV": {"r²SCAN+rVV10": 1.34, "HSE06-D3(BJ)": 1.8}, "band_edges_from_the_vacuum_eV": {"r²SCAN+rVV10": {"highest_filled": -5.13, "lowest_empty": -3.79}, "HSE06-D3(BJ)": {"highest_filled": -5.35, "lowest_empty": -3.55}}, "dipole_e_Å": -0.21, "positions_Å": "As1 6.06 0.06 16.80; As4 5.48 -5.76 16.76; As5 2.86 -3.14 16.82; As6 8.68 -2.56 16.77; Sb75 4.75 -1.82 18.21; Sb76 6.81 -3.89 18.17"}]}, "notes_on_the_results": {"doubts": ["With the molecule on it, the slab's own As1–As5 and As4–As6 parted, so the adsorption energy includes that opening."]}, "run_times": ["relaxations with the learned potential PET-MAD and D3(BJ) (76 atoms): 339 s on 8 vCPUs (Intel Xeon).", "r²SCAN+rVV10 relaxation in VASP, with the learned potential PET-MAD choosing the steps, 8 runs (74 to 76 atoms): 1,243 to 2,901 s each on 32 vCPUs (AMD EPYC, Intel Xeon).", "r²SCAN+rVV10 single point in VASP, after a rough start in RPBE, 8 runs (74 to 76 atoms): 991 to 5,983 s each on 32 vCPUs (AMD EPYC, Intel Xeon).", "rev-vdW-DF2 single point in VASP, after a rough start in RPBE, 2 runs (74 to 76 atoms): 539 to 780 s each on 32 vCPUs (AMD EPYC).", "RPBE single point in VASP, after a rough start in RPBE, 2 runs (74 to 76 atoms): 534 to 659 s each on 32 vCPUs (AMD EPYC).", "HSE06-D3(BJ) single point in VASP, after a rough start in RPBE, 2 runs (74 to 76 atoms): 7,131 to 13,512 s each on 32 vCPUs (Intel Xeon).", "r²SCAN+rVV10 relaxation of a molecule in VASP, with the learned potential PET-MAD choosing the steps (2 atoms): 79 s on 8 vCPUs (AMD EPYC).", "r²SCAN+rVV10 single point of a molecule in VASP, after a rough start in RPBE (2 atoms): 177 s on 8 vCPUs (AMD EPYC).", "rev-vdW-DF2 single point of a molecule in VASP, after a rough start in RPBE (2 atoms): 91 s on 8 vCPUs (AMD EPYC).", "RPBE single point of a molecule in VASP, after a rough start in RPBE (2 atoms): 51 s on 8 vCPUs (AMD EPYC).", "HSE06-D3(BJ) single point of a molecule in VASP, after a rough start in RPBE (2 atoms): 81 s on 8 vCPUs (AMD EPYC)."]}